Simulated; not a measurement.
{"formula": "Fe2(HPO3)3", "space_group": "P6_3/m", "property": "vacancy", "of": {"defect": "Fe vacancy", "charge": 0}, "method": {"name": "r²SCAN+U (U = 2.5 eV on Fe) supercell, relaxed in a fixed cell", "program": "dft", "known_error": ""}, "notes": ["Only the neutral defect was calculated, though in a crystal with a gap a charged one may cost less.", "The remaining notes are on the crystal's structure and ground state.", "In our tests on oxides, the gap in r²SCAN with a U missed measured ones by 0.5 eV on average, and was about as often too wide as too narrow.", "r²SCAN+U can choose the wrong magnetic order, or give one to a crystal that really has none."], "structure": {"cell": {"a": 8.055, "c": 7.4}, "sites": [["Fe", "4f", "1/3", "2/3", 0.0483], ["H", "6h", 0.0244, 0.1824, 0.25], ["P", "6h", 0.3554, 0.0465, 0.25], ["O", "6h", 0.1282, 0.5139, 0.25], ["O", "12i", 0.1632, 0.7308, 0.5779]], "relaxed_in": "r²SCAN+U (U = 2.5 eV on Fe)", "starting_structure": "a measured one from the Crystallography Open Database"}, "values": {"formation_energy_with_its_atom_put_in_its_element_eV": null, "element_as": null, "change_of_net_moment_muB": null}, "ground_state": {"method": "r²SCAN+U", "program": "dft", "energy_above_hull_meV_per_atom": 65, "magnetic_order": "antiferromagnetic"}, "notes_on_the_results": {"notes": ["Its energy isn't settled. With the atom put back, the supercell doesn't return to the crystal's state, but stays 1.42 eV above it. In a supercell of 102 atoms that repeats every 10.9 Å, the calculation gave 8.82 eV for the vacancy, against Fe's fitted energy. Relaxed again without the vacancy, the supercell stays 1.42 eV above the undistorted crystal, so the vacancy is set against the undistorted one, with only 0.05 eV taken off for that. The cell's net moment changed by 4.00 μB. A lone vacancy's energy in this crystal may be very different, so nothing here counts as a value. A learned potential (PET-OMat) gave DFT its first guess. Four further starting structures for DFT had a new bond between two of the vacancy's anions, or one anion moved into the empty site. Those gave no clearly lower form."]}, "run_times": {"this_property": ["The learned potential PET-OMat, relaxations of a supercell with a vacancy (101 atoms, 1 defect position): 4.0 min on 16 vCPUs (AMD EPYC).", "r²SCAN+U relaxation in a fixed cell, 19 runs (9 k-points, spin-polarised): from 77 s (101 atoms, 9 steps) to 8.4 min (101 atoms, 17 steps) on 16 vCPUs, summing to 84 min.", "r²SCAN+U single point, 4 runs (spin-polarised): from 8 s (34 atoms, 3×3×3 k-mesh) to 3.9 min (101 atoms, 3×3×3 k-mesh) on 16 vCPUs, summing to 7.0 min.", "Together these used 25 vCPU-hours.", "Its runs, timed or not, include those on the perfect crystal, but not any shared ones behind its element's energy."]}}